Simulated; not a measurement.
{"formula": "C10H22Cl2CuN2", "space_group": "C2", "property": "relaxed structure and formation energy", "method": {"name": "r²SCAN+rVV10", "program": "dft", "known_error": "On molecular and organic crystals with hydrogen in our tests, none with a Hubbard U, it put 14 formation energies 0.1 eV per atom below their measured enthalpies, and made volumes 5% too small, on average. Its competing phases and elements may have used any of our builds. Put on one zero, their energies agreed within 0.13 meV per atom in nine of ten, but about one magnetic run in fifty ended in another state."}, "notes": ["The hull is built from a list of measured and predicted phases of these elements, in the same method. Most of those were relaxed by a learned potential and then loosely by DFT, which in a few left the potential's cell as it was.", "In our tests the cohesive energies of 22 transition metals missed by 0.4 eV per atom on average, and a compound carries its elements' errors in proportion.", "The formation energy leaves out zero-point energy, which matters with so much hydrogen.", "The cohesive energy is relative to free atoms, and not to free molecules.", "An organic compound can lie far above the hull and still keep, since its bonds change only over high barriers.", "The groups are judged by their atoms' distances, and leave out bonds to metals.", "A label such as H1 counts that element's sites, in the structure's order.", "The formation energy is relative to N₂ molecules, H₂ molecules, fcc Cu, graphite and Cl₂ molecules.", "Our list of phases has no other structure of this formula, so none was compared.", "r²SCAN binds monovalent Cu in halides too weakly against divalent Cu and the metal, by 0.3 to 0.5 eV for each Cu atom in our tests against measurement. So it makes the real CuCl, CuBr and CuI unstable, and halides with less Cu too stable.", "Its gap is called direct or indirect in the zone of the magnetic cell, which is twice as large as the crystal's primitive cell and folds its bands.", "Without a U, the gap in r²SCAN+rVV10 of a compound with moments on an open d shell can be several times too narrow.", "r²SCAN+rVV10 can choose the wrong magnetic order, or give one to a crystal that really has none."], "values": {"formation_energy_eV_per_atom": -0.217, "energy_above_hull_meV_per_atom": 134, "cohesive_energy_eV_per_atom": 4.13, "band_gap_eV": 1.32, "gap_is_direct": false, "least_direct_gap_eV": 1.37, "density_g_per_cm3": 1.64, "volume_Å3_per_atom": 8.36, "magnetic_order": "antiferromagnetic", "kind_of_order_is_decided_in_this_method": true, "net_moment_μB_per_formula_unit": 0.0, "covalent_groups_of_non_metals_per_formula_unit": {"C10H22N2": 1}, "dimensions_of_bonding": 0, "is_polar": true, "nearest_neighbours_Å": {"H–C": 1.09, "N–C": 1.47, "N–Cu": 2.06, "Cu–Cl": 2.26}, "neighbours": {"N": "3 C (1 at 1.47, 1 at 1.48 and 1 at 1.50 Å) and 1 Cu at 2.06 Å", "H1, H2, H3, H4, H5, H6, H7, H8, H9, H10 and H11": "1 C at 1.09 to 1.10 Å", "Cu": "2 N at 2.06 Å and 2 Cl at 2.26 Å [CuN₂Cl₂ square, angles 85 to 93°]", "C1 and C5": "3 H at 1.09 Å and 1 N at 1.47 to 1.48 Å", "C2 and C4": "2 H at 1.09 to 1.10 Å (107 to 108° apart) and 2 C at 1.52 to 1.53 Å (C–C–C 110°)", "C3": "1 H at 1.10 Å, 1 N at 1.50 Å and 2 C at 1.52 and 1.53 Å", "Cl": "1 Cu at 2.26 Å"}, "lowest_mixture_of_other_formulas": [{"formula": "CH4", "space_group": "I-43m", "share_of_atoms": 0.473, "formation_energy_eV_per_atom": -0.258, "structure_is_from": "the Materials Project"}, {"formula": "NH4Cl", "space_group": "P-43m", "share_of_atoms": 0.324, "formation_energy_eV_per_atom": -0.706, "structure_is_from": "the Materials Project"}, {"formula": "C", "share_of_atoms": 0.176}, {"formula": "Cu", "share_of_atoms": 0.027}], "energy_above_that_mixture_meV_per_atom": 134}, "measured": ["Measured at 300 K: a = 8.857 Å, b = 10.595 Å, c = 8.063 Å and β = 118.94° (Acta Crystallographica E, 2003; COD 2202561). The relaxed volume is 6.6% smaller. In the measured cell, the relaxed fractional coordinates put every atom but H within 0.07 Å of its measured place, and every H within 0.29 Å. A measured place of H is often rough, above all where it was found with X-rays, which hardly see H and put it too near the atom that it is bonded to.", "Measured: volume 8.95 Å³/atom (300 K, diffraction)."], "structure": {"cell": {"a": 8.407, "b": 10.489, "c": 7.911, "beta": 117.52}, "sites": [["N", "4c", 0.1155, -0.001, 0.1946], ["H", "4c", 0.0242, 0.2434, 0.2628], ["H", "4c", 0.024, 0.9069, 0.367], ["H", "4c", 0.0982, 0.0662, 0.4373], ["H", "4c", 0.1127, 0.0374, 0.7641], ["H", "4c", 0.1152, 0.4457, 0.1696], ["H", "4c", 0.1189, 0.4759, 0.7626], ["H", "4c", 0.1396, 0.5526, 0.5737], ["H", "4c", 0.1952, 0.1189, 0.0379], ["H", "4c", 0.1939, 0.3602, 0.0318], ["H", "4c", 0.177, 0.3852, 0.608], ["H", "4c", 0.2554, 0.2404, 0.328], ["Cu", "2a", 0, 0.8536, 0], ["C", "4c", 0.0245, 0.0031, 0.3158], ["C", "4c", 0.0935, 0.3594, 0.0844], ["C", "4c", 0.0922, 0.1207, 0.0863], ["C", "4c", 0.1212, 0.241, 0.2064], ["C", "4c", 0.1922, 0.4764, 0.6796], ["Cl", "4c", 0.0972, 0.703, 0.23]], "relaxed_in": "r²SCAN+rVV10", "before_relaxation": {"source": "a measured one from the Crystallography Open Database", "space_group": "C2", "cell": {"a": 8.857, "b": 10.595, "c": 8.063, "beta": 118.94}, "sites": [["N", "4c", 0.1155, 0, 0.1903], ["H", "4c", 0.0409, 0.2421, 0.2558], ["H", "4c", 0.0492, 0.924, 0.3794], ["H", "4c", 0.0819, 0.0698, 0.4068], ["H", "4c", 0.09, 0.0185, 0.7616], ["H", "4c", 0.107, 0.4325, 0.1595], ["H", "4c", 0.1393, 0.4721, 0.7556], ["H", "4c", 0.1505, 0.5486, 0.5955], ["H", "4c", 0.1737, 0.1217, 0.0391], ["H", "4c", 0.1736, 0.3595, 0.0381], ["H", "4c", 0.1814, 0.4023, 0.6114], ["H", "4c", 0.2364, 0.2418, 0.309], ["Cu", "2a", 0, 0.8559, 0], ["C", "4c", 0.0314, 0.0034, 0.3151], ["C", "4c", 0.0903, 0.3575, 0.0835], ["C", "4c", 0.0906, 0.1205, 0.0866], ["C", "4c", 0.1195, 0.2412, 0.204], ["C", "4c", 0.1974, 0.4789, 0.6817], ["Cl", "4c", 0.097, 0.7069, 0.2265]]}}, "notes_on_the_results": {"notes": ["DFT reaches this structure both by itself and after a learned potential has taken the relaxation's first steps. No distortion of lower symmetry was looked for, except any that an order of spins or orbitals brings, so the crystal may be unstable against one.", "Its volume ends 7% smaller than in the measured structure from which it began. The calculation leaves out thermal and zero-point expansion.", "The strongest bonds, judged by their lengths, form separate CuC₁₀N₂H₂₂Cl₂ groups, and the shortest contact between those is H–H at 2.08 Å. Between atoms other than H it is C–C at 3.13 Å."]}, "run_times": {"relaxation_and_ground_state": ["The learned potential PET-MAD, first guess at the structure, which DFT may not use (37 atoms): 16 s on 4 vCPUs (Intel Xeon).", "r²SCAN+rVV10 single point, 13 runs (spin-polarised): from 7 s (37 atoms, 3×3×3 k-mesh, light settings) to 15 s (74 atoms, 18 k-points, light settings) on 16 vCPUs (AMD EPYC), summing to 2.1 min.", "r²SCAN+rVV10 single point (37 atoms, 3×3×3 k-mesh, light settings): 15 s on 4 vCPUs (Intel Xeon).", "r²SCAN+rVV10 relaxation, 5 runs (spin-polarised): from 16 s (37 atoms, 3×3×3 k-mesh, 7 steps) to 66 s (37 atoms, 144 k-points, 2 steps) on 16 vCPUs, summing to 3.2 min.", "r²SCAN+rVV10 single point with band energies, 2 runs (74 atoms, 72 k-points, spin-polarised): 93 s (bands at 34 k-points) and 94 s (bands at 51 k-points) on 16 vCPUs (AMD EPYC).", "Together these used 2.3 vCPU-hours."]}}